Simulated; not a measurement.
{"formula": "Sr3Nb2O7", "space_group": "I4/mmm", "property": "band gap", "method": {"name": "HSE06, without phonons or spin–orbit coupling", "program": "dft", "known_error": "In our tests HSE06 closed several narrow gaps, of up to 0.3 eV, and an optical one of 0.75 eV. A zero can also be false where the real crystal has a lower symmetry."}, "notes": ["The calculation keeps the crystal's symmetry, so it could miss a gap that needs orbitals or charges to order, or atoms to pair."], "values": {"band_gap_eV": 0.0}, "structure": {"cell": {"a": 4.022, "c": 20.754}, "sites": [["Sr", "2a", 0, 0, 0], ["Sr", "4e", 0, 0, 0.1862], ["Nb", "4e", 0, 0, 0.4024], ["O", "2b", 0, 0, 0.5], ["O", "4e", 0, 0, 0.3027], ["O", "8g", 0, 0.5, 0.0969]], "relaxed_in": "r²SCAN", "starting_structure": "a calculated one, made by putting other elements into a structure from the Materials Project or the Crystallography Open Database and relaxing it with the learned potential PET-OMat"}, "ground_state": {"method": "r²SCAN", "program": "dft", "energy_above_hull_meV_per_atom": 12, "band_gap_eV": 0.0, "magnetic_order": "none"}, "run_times": {"this_property": ["HSE06 single point with band energies (12 atoms, 147 k-points, bands at 6 k-points): 84 s on 16 vCPUs (AMD EPYC).", "HSE06 single point (12 atoms, 147 k-points): 30 s on 16 vCPUs (AMD EPYC).", "Together these used 30 vCPU-minutes."]}}